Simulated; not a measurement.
{"material": "amorphous Si₅₇Ba₂₅Al₁₂B₆ oxynitride with 57% N", "nominal_atomic_percent": {"Al": 5.24, "B": 2.62, "Ba": 10.91, "N": 32.13, "O": 24.24, "Si": 24.87}, "how_its_cells_were_made": "The learned potential PET-MAD-S 1.6 cooled 6 melts of about 99 atoms (starting temperature 4000 to 4400 K) at 110 to 120 K/ps, with its pressure corrected to DFT's, to 45% of their starting temperature, and then to 300 K in a few ps. VASP, in r²SCAN+rVV10 without spin, then relaxed each glass's atoms and volume at 0 K. Springs kept the hot anions from pairing. So fast a quench leaves more disorder than a real glass has, and the composition may really crystallise or unmix.", "caution": "Some of these results are doubtful; see the notes after them.", "cell": "Number 3 of 6. One cell's values scatter about the glass's.", "atoms_in_the_cell": {"Al": 5, "B": 3, "Ba": 10, "N": 32, "O": 24, "Si": 25}, "structure": {"method": "A learned potential's quench, last relaxed in r²SCAN+rVV10 by our DFT code.", "cubic_cell_side_angstrom": 11.256, "positions_angstrom": {"Al": [[1.03, 7.99, 2.88], [8.08, 3.34, 5.6], [9.59, 2.88, 3.1], [4.05, 1.71, 3.56], [10.46, 6.45, 0.81]], "B": [[1.17, 4.4, 8.47], [8.05, 11.17, 3.5], [3.48, 0.41, 7.33]], "Ba": [[4.64, 7.96, 0.69], [9.96, 8.95, 5.31], [7.31, 0.07, 8.29], [6.31, 7.42, 4.67], [11.19, 4.81, 5.19], [4.56, 1.5, 0.0], [2.74, 4.69, 2.8], [0.23, 0.09, 8.05], [3.88, 3.39, 6.77], [0.19, 2.87, 11.22]], "N": [[9.69, 10.78, 0.79], [6.49, 5.35, 2.9], [8.82, 3.69, 10.55], [7.42, 10.9, 2.22], [2.3, 1.83, 4.05], [5.16, 9.25, 3.19], [9.16, 9.43, 9.37], [2.84, 7.4, 6.97], [2.41, 9.42, 8.87], [4.06, 6.25, 9.33], [9.7, 2.57, 5.01], [0.64, 0.46, 2.05], [4.48, 0.03, 8.11], [2.91, 5.22, 0.3], [2.16, 3.82, 9.13], [9.47, 0.05, 3.68], [8.48, 5.98, 0.71], [5.54, 6.02, 7.27], [2.43, 0.95, 6.72], [4.81, 3.82, 9.62], [0.23, 5.64, 10.75], [2.85, 10.33, 4.65], [7.14, 2.84, 4.02], [9.87, 8.14, 0.57], [0.65, 7.63, 8.85], [0.73, 6.46, 1.88], [0.13, 5.02, 7.92], [7.12, 5.55, 9.17], [6.93, 11.23, 4.48], [7.48, 1.14, 10.93], [8.06, 7.6, 7.28], [9.41, 6.47, 9.41]], "O": [[0.33, 9.83, 10.52], [2.34, 2.43, 1.45], [6.69, 3.27, 1.22], [11.02, 9.23, 2.93], [9.21, 4.65, 3.01], [8.92, 2.03, 1.57], [0.35, 0.43, 5.25], [7.99, 4.93, 6.41], [0.67, 9.25, 6.73], [0.12, 3.03, 2.75], [7.11, 2.08, 6.46], [9.42, 0.15, 6.48], [4.71, 3.23, 2.92], [7.06, 8.46, 0.51], [4.48, 10.11, 10.53], [2.01, 7.79, 11.18], [2.58, 5.25, 5.38], [1.12, 7.3, 4.63], [3.74, 7.56, 4.5], [8.36, 7.29, 2.76], [4.87, 0.6, 2.5], [4.92, 8.61, 8.27], [4.89, 1.62, 5.12], [2.61, 8.6, 2.49]], "Si": [[4.3, 7.14, 7.89], [8.05, 5.64, 2.4], [3.38, 4.73, 10.01], [1.34, 1.81, 2.6], [1.58, 6.23, 0.39], [11.08, 6.17, 9.18], [1.64, 8.4, 7.65], [8.31, 7.75, 1.08], [4.09, 9.88, 9.0], [10.02, 0.89, 5.16], [5.47, 5.23, 9.01], [8.42, 5.3, 10.29], [8.84, 7.93, 8.73], [3.54, 9.16, 3.73], [10.64, 10.73, 2.35], [7.92, 2.69, 0.27], [9.99, 9.53, 10.91], [6.27, 3.68, 2.8], [2.55, 6.87, 5.37], [5.91, 10.72, 3.05], [7.33, 6.04, 7.47], [2.03, 0.44, 5.09], [8.26, 0.38, 0.96], [1.37, 8.68, 10.02], [6.5, 1.55, 5.01]]}}, "density": {"method": "The volume that VASP's r²SCAN+rVV10 gave after the learned potential's quench.", "known_error": "It was 4% from the measured density (root mean square) in 45 oxide glasses and dense films.", "g_per_cm3": 3.58}, "thermal_conductivity": {"method": "Calculated by the harmonic theory of Allen and Feldman, in r²SCAN+rVV10 without spin, by our plane-wave PAW DFT code. That relaxed the cell's atoms again at its volume, to 0.003 eV/Å, and found its force constants by perturbation theory, at 500 eV and Γ. They were interpolated to 4×4×4 wavevectors, with the long-ranged forces of the Born charges. A mode's diffusivity sums its couplings to the others by the heat flux, and we gave that sum's delta function a Gaussian's standard deviation of 1.5 meV, which is four spacings of the lower half of the modes. The modes have Bose–Einstein statistics, and the structure is frozen at every temperature. Anharmonicity, the long free paths of sound waves, any electrons' heat and a film's interfaces are left out.", "known_error": "It usually reads low, and it failed its check on films. For about 55 bulk oxide glasses at room temperature, it gave a median 0.8 of the measured value, and 0.65 to 1.1 for eight in ten. About a quarter of those were measured as diffusivities, which we multiplied by our own heat capacities. For 19 oxide and nitride films the median was 0.8 too, but that range was 0.5 to 1.6, and it predicted the changes between one laboratory's films no better than assuming none. In–Zn and In–Ga–Zn oxides read 0.45 to 0.75, and no oxide of Hf or Zr could be checked. Other temperatures are nearly unchecked, and the cold values can be much lower still, as Si₃N₄'s was at 100 K.", "at_300_k_w_per_m_k": 0.613, "along_x_y_and_z_at_300_k_w_per_m_k": [0.773, 0.523, 0.543], "by_temperature_w_per_m_k": {"100 K": 0.289, "150 K": 0.409, "200 K": 0.498, "250 K": 0.564, "300 K": 0.613, "400 K": 0.679, "500 K": 0.72, "600 K": 0.745}}, "dielectric_response": {"method": "Perturbation theory in r²SCAN+rVV10 by our DFT code, on a shifted 2×2×2 mesh, with the ions' part from the harmonic modes at Γ. One soft mode can dominate that part in a cell.", "known_error": "These weren't themselves checked against measurements. In 356 oxide cells both constants were a median 2% above those of a method in VASP, whose static constant erred by about 25% against measured oxides. That one was 1.6 to 1.8 times too high for five of nine films with much La or Zr, and only 0.4 to 0.6 of the four highest measured constants, those of Nb₂O₅, SrTa₂O₆, LaLuO₃ and a bismuth borate.", "electronic_dielectric_constant": 3.33, "static_dielectric_constant": 9.49, "mean_born_charges_e": {"Al": 2.69, "B": 1.41, "Ba": 2.72, "N": -2.23, "O": -1.99, "Si": 2.98}}, "notes_on_the_results": {"caution": ["In this cell, as last relaxed in r²SCAN+rVV10 by our DFT code, boron has only two neighbours within 2 Å at 2 of 3 sites. The learned potential's fast quench often leaves such atoms, which a real glass needn't have. In r²SCAN+rVV10, cells with them typically have a harmonic mode at 1,800 to 2,100 cm⁻¹, which cells without them lack."]}, "run_times": ["r²SCAN+rVV10 relaxation, perturbation theory with a field and Allen–Feldman sums in our DFT code (99 atoms): 506 s on 16 vCPUs (AMD EPYC)."]}